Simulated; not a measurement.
{"formula": "Ag3FeF8", "space_group": "P1", "property": "magnetic ground state among collinear orders", "method": {"name": "r²SCAN+U (U = 2.5 eV on Fe)", "program": "dft", "known_error": "On oxides and halides with a U in our tests, it told rightly whether a magnet has a net moment or is an antiferromagnet in 158 of 184, missed measured ordered moments by 0.3 μB on average, and gave an order to 10 of 11 that really have none. Its competing phases and elements may have used one too. Put on one zero, their energies agreed within 0.13 meV per atom in nine of ten, but about one magnetic run in fifty ended in another state."}, "notes": ["The moments are spins alone, and a site's is that within a sphere whose radius is about 0.4 of its atom's shortest bond.", "A label such as Ag1 counts that element's sites, in the structure's order."], "caution": "Some of these results are doubtful; see the notes after them.", "structure": {"cell": {"a": 5.53, "b": 6.031, "c": 6.608, "alpha": 88.99, "beta": 88.49, "gamma": 63.61}, "sites": [["Ag", "1a", 0, 0, 0], ["Ag", "1a", 0.003, 0.5035, 0.7451], ["Ag", "1a", 0.4952, 0.5017, 0.249], ["Fe", "1a", 0.9907, 0.0208, 0.4945], ["F", "1a", 0.1893, 0.6534, 0.4885], ["F", "1a", 0.2036, 0.6107, 0.0086], ["F", "1a", 0.2179, 0.0035, 0.2579], ["F", "1a", 0.2178, 0.0691, 0.6812], ["F", "1a", 0.7247, 0.0382, 0.3136], ["F", "1a", 0.7915, 0.3921, 0.0033], ["F", "1a", 0.7941, 0.3898, 0.4868], ["F", "1a", 0.8051, 0.9677, 0.7354]], "relaxed_in": "r²SCAN+U (U = 2.5 eV on Fe)", "starting_structure": "a calculated one from the Alexandria database"}, "values": {"magnetic_order": "antiferromagnetic", "kind_of_order_is_decided_in_this_method": false, "net_moment_μB_per_formula_unit": 0.0, "site_moments_μB": {"Ag1": [0.55, -0.55], "Ag3": [0.43, -0.43], "Ag2": [0.05, -0.05], "Fe": [4.02, -4.02], "F6": [0.19, -0.19], "F2": [0.18, -0.18], "F5": [0.12, -0.12], "F4": [0.1, -0.1]}, "list_of_orders_from_another_structure_or_filling": [{"order": "Ag opposed to Fe (spins opposed in all of the Ag–Fe pairs at 3.29 Å, all at 3.44 Å, none of the Ag–Ag pairs at 4.29 Å, none at 4.34 Å and all of the Ag–Fe pairs at 5.23 Å)", "energy_meV_per_magnetic_atom": -9.2}, {"order": "spins opposed in half of the Ag–Fe pairs at 3.29 Å, half at 3.44 Å, all of the Ag–Ag pairs at 4.29 Å, none at 4.34 Å and half of the Ag–Fe pairs at 5.23 Å", "energy_meV_per_magnetic_atom": -5.4}, {"order": "spins opposed in all of the Ag–Fe pairs at 3.29 Å, 3/4 at 3.44 Å, half of the Ag–Ag pairs at 4.29 Å, half at 4.34 Å and 1/4 of the Ag–Fe pairs at 5.23 Å", "energy_meV_per_magnetic_atom": -5.2}, {"order": "parallel spins", "energy_meV_per_magnetic_atom": 0}]}, "ground_state": {"method": "r²SCAN+U", "program": "dft", "energy_above_hull_meV_per_atom": 71}, "notes_on_the_results": {"notes": ["By their coarse meshes of k-points, the list's energies can be several meV off.", "The runs in the list of orders had another structure, spin state or filling of the orbitals than the ground state, so their energies don't measure the coupling of its spins.", "The crystal's relaxation began in space group C222 with 12 atoms in the primitive cell, and didn't keep that symmetry.", "The magnetic order is undecided, since the lowest states are too close to rank with confidence. One of them has a net moment of 3.0 μB per formula unit, and the values are for another. Spins are opposed in all of the Ag1–Fe pairs at 3.27 Å and in all at 3.34 Å. The spins form (1 −1 2) layers 1.2 Å apart, two up and two down.", "This is the lowest state found from 17 collinear starts. The list's distances and energies, per magnetic atom, are from rougher runs with fewer k-points, on the structure to which parallel spins first relaxed. The order that ends lowest has all of Ag–Fe at 3.29 Å, all at 3.44 Å and none at 5.23 Å opposed. With the two compared states relaxed and with the full k-points, this state lies 9.5 meV per magnetic atom below parallel spins. The order that is lowest in the list ends 0.8 meV per magnetic atom above this one. The list leaves out further states, from −2.3 up. The atoms that count as magnetic here are 2/3 of the Ag and all of the Fe.", "Parallel spins gain 23 meV per magnetic atom by a distortion that changes the crystal's symmetry, to which an opposed order led, and the comparison allows for that.", "The electrons with a U may settle in several states, and this is the lowest that a search found in this cell.", "The crystal has moments on Ag, which has no U, and in our tests on such compounds so narrow a gap in r²SCAN+U was typically a seventh of HSE06's."]}}